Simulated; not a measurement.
{"formula": "Nb2Fe3Sn", "space_group": "P6_3/mmc", "property": "band gap", "method": {"name": "HSE06, without phonons or spin–orbit coupling", "program": "dft", "known_error": "In our tests HSE06 closed several narrow gaps, of up to 0.3 eV, and an optical one of 0.75 eV. A zero can also be false where the real crystal has a lower symmetry."}, "notes": ["The remaining notes are on the crystal's structure and ground state.", "r²SCAN puts the magnetic metals Cr, Fe and Co too low in energy beside many of their compounds, so one that has been made can seem unstable, most of all where that element is among its competing phases.", "r²SCAN can give a metal moments that are too large, or that the real one lacks, and can choose the wrong order."], "structure": {"cell": {"a": 4.978, "c": 8.506}, "sites": [["Nb", "4f", "1/3", "2/3", 0.0657], ["Fe", "6h", 0.8243, 0.6486, 0.25], ["Sn", "2a", 0, 0, 0]], "relaxed_in": "r²SCAN", "starting_structure": "a calculated one from the Alexandria database"}, "values": {"band_gap_eV": 0.0}, "ground_state": {"method": "r²SCAN", "program": "dft", "energy_above_hull_meV_per_atom": 58, "band_gap_eV": 0.0, "band_gap_with_spin_orbit_eV": 0.0, "magnetic_order": "antiferromagnetic"}, "run_times": {"this_property": ["HSE06 single point with band energies (12 atoms, 144 k-points, bands at 9 k-points, spin-polarised): 3.4 min on 16 vCPUs (AMD EPYC).", "HSE06 single point (12 atoms, 144 k-points, spin-polarised): 83 s on 16 vCPUs (AMD EPYC).", "Together these used 77 vCPU-minutes."]}}